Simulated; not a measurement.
{"formula": "Hf3TaMn3Fe5", "space_group": "P3m1", "property": "plasma frequency and Fermi velocity", "method": {"name": "r²SCAN", "program": "The DFT code and BoltzTraP2 26.3.1", "known_error": "In our tests on 28 metals, its plasma frequencies missed the measured ones by 13% in the median and were mostly too high, most of all in the magnets Fe and FeSn, at 1.7 and 2.6 times the measured."}, "notes": ["BoltzTraP2 interpolated the bands from 348 irreducible k-points. The sums over the Fermi surface are at 300 K, without spin–orbit coupling. The plasma frequency is Drude's, unscreened. All electrons are taken to have one mean free path λ, which isn't calculated. Correlations that make electrons heavier are left out.", "These are the figures of the magnetic order that is given, and can change much with that order.", "The remaining notes are on the crystal's structure and ground state.", "r²SCAN puts the magnetic metals Cr, Fe and Co too low in energy beside many of their compounds, so one that has been made can seem unstable, most of all where that element is among its competing phases.", "The magnetic orders were compared without spin–orbit coupling, which is strong on Ta, and can change which is lowest.", "r²SCAN can give a metal moments that are too large, or that the real one lacks, and can choose the wrong order."], "structure": {"cell": {"a": 4.986, "c": 8.03}, "sites": [["Hf", "1a", 0, 0, 0], ["Hf", "1a", 0, 0, 0.3796], ["Hf", "1b", "1/3", "2/3", 0.5056], ["Ta", "1b", "1/3", "2/3", 0.8771], ["Mn", "3d", 0.8329, 0.1671, 0.6952], ["Fe", "1c", "2/3", "1/3", 0.4392], ["Fe", "1c", "2/3", "1/3", 0.9439], ["Fe", "3d", 0.4986, 0.5014, 0.1888]], "relaxed_in": "r²SCAN", "starting_structure": "a calculated one, made by putting other elements into a structure from the Materials Project or the Crystallography Open Database and relaxing it with the learned potential PET-OMat"}, "values": {"plasma_frequency_eV": 2.09, "rms_fermi_velocity_1e5_m_per_s": 2.22, "resistivity_times_mean_free_path_1e-16_ohm_m2": 27.5, "lowest_plasma_frequency_eV": 2.0, "highest_plasma_frequency_eV": 2.26, "resistivity_times_mean_free_path_along_best_axis_1e-16_ohm_m2": 22.5, "resistivity_times_mean_free_path_along_worst_axis_1e-16_ohm_m2": 30.9, "spin_polarisation_of_current_percent": 14}, "ground_state": {"method": "r²SCAN", "program": "dft", "energy_above_hull_meV_per_atom": 61, "magnetic_order": "ferrimagnetic"}, "notes_on_the_results": {"notes": ["The plasma frequency is 2.00 eV in the ab plane and 2.26 along c, with a root mean square of 2.09.", "The resistivity times λ is 30.9 × 10⁻¹⁶ Ω m² in the ab plane and 22.5 along c, with a harmonic mean of 27.5.", "The mean plasma frequency is 1.58 eV for the majority spin and 1.37 eV for the minority spin, which add in squares. In these sums the two spins have 0.31 and 0.18 states per eV and atom, with root-mean-square velocities of 2.13 and 2.36 × 10⁵ m/s. With one relaxation time, the current's spin polarisation is 14%, in favour of the majority spin."]}, "run_times": {"this_property": ["r²SCAN single point with band energies, 5 runs (12 atoms, 600 k-points, spin-polarised): from 39 s (bands at 147 k-points) to 3.2 min (bands at 348 k-points) on 16 vCPUs, summing to 7.6 min.", "BoltzTraP2, band interpolation and Boltzmann transport, 3 runs (12 atoms, 14 bands): from 5 s (54 irreducible k-points) to 6 s (348 irreducible k-points) on 4 vCPUs (Intel Xeon), summing to 16 s.", "Together these used 2.0 vCPU-hours."]}}